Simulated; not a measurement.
{"formula": "TiV3O8", "space_group": "Cm", "property": "magnetic ground state among collinear orders", "method": {"name": "r²SCAN", "program": "dft", "known_error": "On oxides and halides that come out as metals without a U in our tests, it told rightly whether a magnet has a net moment or is an antiferromagnet in 25 of 44, and gave moments to 32 of 38 that have no magnetic order. Its competing phases and elements may have used any of our builds. Put on one zero, their energies agreed within 0.13 meV per atom in nine of ten, but about one magnetic run in fifty ended in another state."}, "notes": ["The moments are spins alone, and a site's is that within a sphere whose radius is about 0.4 of its atom's shortest bond.", "A label such as V1 counts that element's sites, in the structure's order.", "The polarisation is averaged over about 0.1 eV.", "Without a U, r²SCAN can turn an insulating oxide or halide with moments into a metal.", "r²SCAN can give a metal moments that are too large, or that the real one lacks, and can choose the wrong order."], "caution": "Some of these results are doubtful; see the notes after them.", "values": {"magnetic_order": "ferromagnetic", "kind_of_order_is_decided_in_this_method": true, "net_moment_μB_per_formula_unit": 3.0, "magnetisation_T": 0.26, "site_moments_μB": {"Ti": 0.05, "V1": 0.67, "V2": 0.97, "V3": 0.73, "O6": -0.04, "O3": -0.08, "O7": -0.07, "O4": -0.12}, "spin_polarisation_at_fermi_level_percent": 100, "whole_band_gap_of_the_insulating_spin_eV": 3.37, "list_of_orders": [{"order": "parallel spins", "energy_meV_per_magnetic_atom": 0}, {"order": "spins opposed in all of the V1–V2 pairs at 2.99 Å, none of the V1–V3 pairs at 3.03 Å, none of the V2–V3 pairs at 3.57 Å, none of the V1–V3 pairs at 3.61 Å and none of the V1–V1 pairs at 3.70 Å", "energy_meV_per_magnetic_atom": 12.7}, {"order": "spins opposed in none of the V1–V2 pairs at 2.99 Å, none of the V1–V3 pairs at 3.03 Å, all of the V2–V3 pairs at 3.57 Å, none of the V1–V3 pairs at 3.61 Å and none of the V1–V1 pairs at 3.70 Å", "energy_meV_per_magnetic_atom": 39}, {"order": "spins opposed in none of the V1–V2 pairs at 2.99 Å, half of the V1–V3 pairs at 3.03 Å, all of the V2–V3 pairs at 3.57 Å, all of the V1–V3 pairs at 3.61 Å and all of the V1–V1 pairs at 3.70 Å (0.5 to 0.9 μB on V)", "energy_meV_per_magnetic_atom": 121}]}, "structure": {"cell": {"a": 12.008, "b": 3.696, "c": 6.444, "beta": 106.82}, "sites": [["Ti", "2a", 0, 0, 0], ["V", "2a", 0.0946, 0, 0.5764], ["V", "2a", 0.2953, 0, 0.9794], ["V", "2a", 0.3919, 0, 0.5575], ["O", "2a", 0.0602, 0, 0.2849], ["O", "2a", 0.1365, 0, 0.9138], ["O", "2a", 0.2492, 0, 0.6463], ["O", "2a", 0.334, 0, 0.2908], ["O", "2a", 0.4584, 0, 0.9361], ["O", "2a", 0.5581, 0, 0.5779], ["O", "2a", 0.8262, 0, 0.984], ["O", "2a", 0.9328, 0, 0.6296]], "relaxed_in": "r²SCAN", "starting_structure": "a calculated one from the Alexandria database"}, "ground_state": {"method": "r²SCAN", "program": "dft", "energy_above_hull_meV_per_atom": 19}, "notes_on_the_results": {"notes": ["By their coarse meshes of k-points, the list's energies can be several meV off.", "The crystal's relaxation began in space group Cc with 24 atoms in the primitive cell, and ended within 0.03 Å of the higher symmetry of space group Cm.", "The pairs that O bridges at over 140° are V–O–V at 3.57 to 3.70 Å (146 to 170°).", "This is the lowest state found from 18 collinear starts. The list's distances and energies, per V, are from rougher runs with fewer k-points, on the structure relaxed from parallel spins. The list leaves out further states, from +42 up.", "It is a half-metal, with its gap in the minority spin."]}}